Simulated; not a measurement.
{"formula": "NaLiRuF6", "space_group": "C2/c", "property": "relaxed structure and formation energy", "method": {"name": "r²SCAN", "program": "dft", "known_error": "On oxides and halides in our tests, it missed measured formation enthalpies by 0.07 eV per atom and volumes by 1% on average. Its competing phases and elements may have used any of our builds. Put on one zero, their energies agreed within 0.13 meV per atom in nine of ten, but about one magnetic run in fifty ended in another state."}, "notes": ["A learned potential took the relaxation's first steps, and DFT finished it. No distortion of lower symmetry was looked for, except any that an order of spins or orbitals brings, so the crystal may be unstable against one.", "The hull is built from a list of measured and predicted phases of these elements, in the same method. Most of those were relaxed by a learned potential and then loosely by DFT, which in a few left the potential's cell as it was.", "In our tests the cohesive energies of 22 transition metals missed by 0.4 eV per atom on average, and a compound carries its elements' errors in proportion.", "A label such as F1 counts that element's sites, in the structure's order.", "The formation energy is relative to bcc Na, bcc Li, hcp Ru and F₂ molecules.", "Our list of phases has no other structure of this formula, so none was compared.", "The calculation leaves out spin–orbit coupling, which is strong on Ru, and can change or remove the moments, and with them the order and any gap.", "r²SCAN can choose the wrong magnetic order, or give one to a crystal that really has none."], "caution": "Some of these results are doubtful; see the notes after them.", "values": {"formation_energy_eV_per_atom": -2.539, "energy_above_hull_meV_per_atom": 10, "cohesive_energy_eV_per_atom": 4.12, "band_gap_eV": 0.68, "gap_is_direct": false, "least_direct_gap_eV": 0.7, "density_g_per_cm3": 3.61, "volume_Å3_per_atom": 12.53, "magnetic_order": "ferromagnetic", "kind_of_order_is_decided_in_this_method": false, "net_moment_μB_per_formula_unit": 2.0, "dimensions_of_bonding": 3, "is_polar": false, "nearest_neighbours_Å": {"Ru–F": 1.9, "Li–F": 1.99, "Na–F": 2.28}, "neighbours": {"Na": "6 F (2 at 2.28, 2 at 2.29 and 2 at 2.33 Å) [NaF₆ octahedron]", "Li": "6 F (4 at 1.99 and 2 at 2.09 Å) [LiF₆ octahedron, angles 78 to 97°]", "Ru": "6 F (2 at 1.90, 2 at 1.94 and 2 at 1.95 Å) [RuF₆ octahedron, angles 84 to 93°]", "F1": "1 Ru at 1.94 Å, 1 Li at 1.99 Å and 1 Na at 2.28 Å", "F2": "1 Ru at 1.95 Å, 1 Li at 1.99 Å and 1 Na at 2.29 Å", "F3": "1 Ru at 1.90 Å, 1 Li at 2.09 Å and 1 Na at 2.33 Å"}, "shortest_distances_of_other_pairs_Å": {"Li–Ru": 2.95, "Na–Li": 3.79, "Na–Ru": 3.85}, "lowest_mixture_of_other_formulas": [{"formula": "Li2RuF6", "space_group": "P4_2/mnm", "share_of_atoms": 0.5, "formation_energy_eV_per_atom": -2.573, "structure_is_from": "the Materials Project"}, {"formula": "Na2RuF6", "space_group": "P4_2/mnm", "share_of_atoms": 0.5, "formation_energy_eV_per_atom": -2.527, "structure_is_by_analogy": true}], "energy_above_that_mixture_meV_per_atom": 10}, "structure": {"cell": {"a": 5.125, "b": 9.053, "c": 9.724, "beta": 90.29}, "sites": [["Na", "4a", 0, 0, 0], ["Li", "4e", 0, 0.3446, 0.25], ["Ru", "4e", 0, 0.6703, 0.25], ["F", "8f", 0.1456, 0.4892, 0.641], ["F", "8f", 0.172, 0.1771, 0.6425], ["F", "8f", 0.192, 0.1775, 0.1415]], "relaxed_in": "r²SCAN", "before_relaxation": {"source": "a calculated one from the Alexandria database", "space_group": "P-31c", "cell": {"a": 5.271, "c": 9.955}, "sites": [["Na", "2b", 0, 0, 0], ["Li", "2c", "1/3", "2/3", 0.25], ["Ru", "2d", "2/3", "1/3", 0.25], ["F", "12i", 0.0165, 0.3651, 0.6416]]}}, "notes_on_the_results": {"notes": ["The lowest orders that were compared lie within 1 meV per magnetic atom of each other, so in this method the crystal would order only below about 10 K, if at all, unless other pairs of spins couple more strongly.", "The crystal's relaxation began in space group P-31c with 18 atoms in the primitive cell, and didn't keep that symmetry.", "Through its 6 F, Na shares corners with 6 Li and 6 Ru. Through its 6 F, Li shares edges with 3 Ru, and corners with 6 Na. Through its 6 F, Ru shares edges with 3 Li, and corners with 6 Na.", "The magnetic order is undecided, since the lowest states are too close to rank with confidence.", "The starting structure's symmetry leaves electrons in a partly filled degenerate level, so strains that split it were tried too, and led to this state.", "The band gap is indirect, from the zone-boundary point k = (0, 1, 0) to a point near k = (0.57, 0, 0.12). Both edges of the gap belong to the minority spin. The least direct gap within one spin lies at the zone-boundary point k = (0.5, 0.5, −0.5). Here k is in the reciprocal axes of the conventional cell.", "Without a U, the gap in r²SCAN of a compound with moments on an open d shell can be several times too narrow."]}, "run_times": {"relaxation_and_ground_state": ["The learned potential PET-MAD, first guess at the structure, which DFT may not use (18 atoms): 11 s on 4 vCPUs (Intel Xeon).", "r²SCAN single point, 5 runs (18 atoms, spin-polarised): from 20 s (75 k-points, light settings) to 57 s (108 k-points, light settings) on 4 vCPUs (Intel Xeon), summing to 2.6 min.", "r²SCAN single point, 2 runs (spin-polarised): 22 s (18 atoms, 500 k-points) and 41 s (36 atoms, 48 k-points, light settings) on 16 vCPUs.", "r²SCAN relaxation (18 atoms, 256 k-points, spin-polarised, 5 steps): 29 s on 16 vCPUs (AMD EPYC).", "r²SCAN single point, 3 runs (18 atoms, light settings): from 12 s (108 k-points) to 50 s (60 k-points, spin-polarised) on 4 vCPUs (Intel Xeon), summing to 93 s.", "r²SCAN single point, 15 runs (spin-polarised): from 4 s (18 atoms, 75 k-points, light settings) to 36 s (36 atoms, 54 k-points, light settings) on 16 vCPUs, summing to 4.2 min.", "r²SCAN relaxation, 2 runs (spin-polarised): 28 s (36 atoms, 54 k-points, 7 steps) and 98 s (18 atoms, 108 k-points, 15 steps) on 16 vCPUs (Intel Xeon).", "r²SCAN single point with band energies, 2 runs (18 atoms, 160 k-points, spin-polarised): 28 s (bands at 181 k-points) and 45 s (bands at 62 k-points) on 16 vCPUs.", "Together these used 2.7 vCPU-hours."]}}